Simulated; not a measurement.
{"formula": "RbNbSi3O9", "space_group": "P-6c2", "property": "spin–orbit splittings at the band edges", "method": {"name": "r²SCAN with spin–orbit coupling", "program": "dft", "known_error": "In our tests on 11 semiconductors with no atom heavier than tellurium, r²SCAN's split-off energies were typically 5% under the measured ones (in Carrier and Wei, arXiv:cond-mat/0403409), while its gaps are usually too narrow, and its spin splittings have had only one test against measurement (Sakano et al., arXiv:1205.3005)."}, "notes": ["The bands, and so the gap, were made self-consistent with spin–orbit coupling, with no atom moved.", "Coordinates of k are in the reciprocal axes of the conventional cell.", "The remaining notes are on the crystal's structure and ground state.", "In a wide-gap oxide of Ti, V, Nb, Ta, Mo or W, the gap in r²SCAN is typically 0 to 15% below the measured edge of absorption, by our tests."], "structure": {"cell": {"a": 6.863, "c": 9.859}, "sites": [["Rb", "2a", 0, 0, 0], ["Nb", "2c", "1/3", "2/3", 0], ["Si", "6k", 0.4588, 0.0528, 0.25], ["O", "6k", 0.4196, 0.2694, 0.25], ["O", "12l", 0.094, 0.4372, 0.1157]], "relaxed_in": "r²SCAN", "starting_structure": "a guess, made by putting other elements into another crystal's structure, and relaxing or resizing it with learned potentials"}, "values": {"r²SCAN_gap_without_the_coupling_eV": 4.01, "r²SCAN_gap_with_the_coupling_eV": 3.99, "valence_top_at": "M", "conduction_bottom_at": "near k = (0.42, 0.08, 0)", "valence_spin_splitting_meV": 0, "valence_spin_splitting_coefficient_α_eV_Å": "under 0.05", "conduction_spin_splitting_meV": 9, "conduction_spin_splitting_coefficient_α_eV_Å": 0.06}, "ground_state": {"method": "r²SCAN", "program": "dft", "energy_above_hull_meV_per_atom": 0, "magnetic_order": "none"}, "notes_on_the_results": {"notes": ["Without the coupling, the valence edge at M has three levels within 203 meV. With it, the second pair of levels there lies 152 meV lower than the first, and the third 203 meV lower. The closest fit to one threefold level has a split-off energy of 3.0 meV. That doesn't count as a value, since unrelated levels can fit so small an energy by chance.", "Without the coupling, the conduction edge at Γ has three levels within 32 meV. With it, the second pair of levels there lies 4.6 meV higher than the first, and the third 77 meV higher. The closest fit to one threefold level has a split-off energy of 71 meV, with the reverse of the coupling's sign in p orbitals. That doesn't count as a value, since the fit misses one of the levels by 9.9 meV.", "Spins at the valence edge: the band's two branches lie within 1 meV of each other. Near M they have no splitting that is linear in k, or one with a coefficient under 0.05 eV Å.", "Spins at the conduction edge: the band's two branches lie 8.6 meV apart. The edge lies 0.088 Å⁻¹ from M, where time reversal makes them meet, and 1.6 meV lower than the band there. Near M they part by 2αk, with a linear coefficient α of 0.06 eV Å along [0 1 0], under 0.05 along [0 0 1], and next to nothing at right angles to both. The spins keep mostly to one axis, along [0 0 1]. Their component along it makes up 96% of their squared length, with each direction of k weighted by its splitting squared. But the spin–orbit field that splits the branches keeps less to one axis than the spins do, since they follow it more fully along some axes than along others. The field's share, which is the largest α² over the sum of α² along α's three principal axes, is 88%, and counts as the overall share. Rashba's pattern makes up 30% of the spins' squared length, with the same weights."]}, "run_times": {"this_property": ["r²SCAN+SOC single point with band energies (28 atoms, 48 k-points, with a search for the band edges over many further k-points): 86 s on 16 vCPUs (Intel Xeon)."]}}